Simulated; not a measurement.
{"title": "Selective deposition: Ru(tmm)(CO)₃ [tricarbonyl(trimethylenemethane)ruthenium] on a layer of the inhibitor HCOOH [formic acid] on amorphous SiO₂ with 4.1 OH per nm²", "layer": {"each_molecule_binds_by": "HCOOH + OH* → CHO₂* + H₂O", "molecules_in_the_full_cell": 6, "molecules_per_nm2": 4.1, "note": "The layer is taken as given here, whether or not it would form and last at a process's temperature."}, "notation": "A star marks what is bound to the surface, and an inhibitor's group is written as its formula in square brackets.", "series": [{"series": "Selective deposition: Ru(tmm)(CO)₃ [tricarbonyl(trimethylenemethane)ruthenium] on a layer of HCOOH [formic acid] on each surface", "what_changes": "the surface"}, {"series": "Selective deposition: each precursor on a layer of HCOOH [formic acid] on amorphous SiO₂ with 4.1 OH per nm²", "what_changes": "the precursor"}, {"series": "Selective deposition: Ru(tmm)(CO)₃ [tricarbonyl(trimethylenemethane)ruthenium] on a layer of each inhibitor on amorphous SiO₂ with 4.1 OH per nm²", "what_changes": "the inhibitor"}], "method": {"slab": "The slab was cut from a glass that the learned potential PET-MAD-S 1.6 quenched from the melt, and that r²SCAN+rVV10 relaxed to zero stress. Its lower part is held, and the cut bonds there are capped with H or OH. That potential chose which silanols to condense, and annealed the top, and r²SCAN+rVV10 then chose among several forms. Learned potentials proposed the layer's packing. For this record DFT relaxed all but the 34 held atoms of the slab's 113 (Si₂₉C₆H₁₂O₆₆), in a periodic cell of 12.05 by 12.04 Å at 91° (1.45 nm²) that is 27.5 Å high. Those atoms and that height are the full layer's.", "dft": "Plane-wave PAW DFT, with a cutoff of 540 eV (around which the plane waves fade out), the Γ point alone, Gaussian smearing of 0.01 eV and a dipole correction. Each gas is one molecule in a box, at the same cutoff. Structures were converged on r²SCAN+rVV10's own forces, to 0.05 eV/Å, or at worst 0.1, unless a doubt says otherwise, by our optimiser, in which a learned potential only chooses the next point. Each energy is then a single point with a search for lower electronic states, magnetic ones included. The values in HSE06-D3(BJ), optB88-vdW, rev-vdW-DF2 and ωB97M-V are such single points on r²SCAN+rVV10's structures, and not those methods' own minima or saddles.", "search": "The structures were proposed by the potential PET-MAD (PET-MAD-S 1.6, learned from r²SCAN without spin), with D3(BJ) added. For binding, the whole precursor was dropped on the layer from up to 32 starts, and the lowest were briefly annealed with the layer. A reaction's own start counts as bound too, unless the potential's way in to it has a hump that would hinder it. A lower start behind such a hump is noted, or listed as a reaction if it binds by over 1.8 eV. Each search's energies count from the lowest, in DFT, of a few forms of the layer alone, among them any lower one that it had itself made. These reactions were searched, unless a note says otherwise: the sort that is fastest on the clean face and up to two others, at the roomiest places that the layer leaves, and the likeliest of a few sorts of attack on the inhibitor. For each, the precursor was lowered into the layer from up to 32 starts, held with its bonds half made, and annealed. The lowest structures were climbed to saddles, or scanned along those bonds. Where the top was low, the precursor was also drawn back out by stages, to look for a higher point on its way in. DFT then converged the best path's top and its products, but didn't follow the path between them. A saddle has a negative curvature in DFT along the reacting bonds, and may have soft unstable motions besides. Where none was reached, the top is a structure that springs held, without the springs' energy, which can lie above or below the true saddle. Where the way in has a top too, the values are for the one whose free energy at 500 K is estimated to be higher, and each rate takes whichever is higher by its own method and temperature. A second learned potential also annealed some of the best structures, and its structure is used where DFT found that clearly lower. A lower pose or path, or another reaction altogether, may exist.", "states": "All of these are r²SCAN+rVV10's, unless a key names another method. An atom's number is its place in the cell, and a bonded neighbour is any atom within about 1.3 times the sum of the covalent radii, which at a saddle can be a mere contact. Energies count from the surface before the step, with any arriving gas far away. A slab's gap and edges are those of the whole thin slab at its k-points, surface states and underside included, so they aren't the material's own. The dipole is the whole cell's, and is positive where its positive end is on top. The room above a site is the mean distance to the inhibitors' nearest heavy atom from points 1.5, 3 and 4.5 Å above it, each counted up to 6 Å. Positions are those of the precursor and the atoms that hold it, with the vacuum along +z.", "rates": "Rates are by transition-state theory, from each named method's energies on r²SCAN+rVV10's structures, with a value for each temperature. The spread is the range of the methods' logarithms. rev-vdW-DF2 and optB88-vdW are close kin, so their agreement shows little. Gases are ideal, with their translation, rigid rotation, symmetry number and spin. Estimated vibrations come from a rule of ours, which turns a gas's rigid motions into soft vibrations and is fitted to calculated ones, so their prefactors are only typical ones. On 919 calculated states, most of them outside that fit, it misses the free energy's thermal part by 12% on average (about 13-fold in a rate at 280 °C), and by far more with bulky ligands, so it's shifted to match a like calculated state where there is one. For a bulky precursor that is bonded or reacting on an insulator's layer, that shift instead comes from fits of ours to how tightly its structure is held, made on about 4,000 calculated states. With each face left out in turn, they miss those states' thermal part by 5% on average (about threefold in a rate at 250 °C). They're less sure in the most crowded states, and at a top that is no saddle. Every site is taken to cover 0.2 nm², to match the calculated one, to ignore its neighbours and to trap each molecule that strikes it while it's empty. Desorption follows from that by detailed balance. “At once” marks a constant over kT/h, about 10¹³ s⁻¹, where this theory fails and no spread is given. A reaction's rate is how fast an unreacted site is converted for good, if that were its only reaction. A product can fall back until its by-product leaves, or until a further step uses it up, which is assumed to take a second. Only the time that a site spends unreacted is counted, so a rate can exceed that step's. The rate includes the wait for a molecule, so it can't exceed the collisions, and methods that all reach that limit may still differ on the barrier. Tunnelling, other conformers and a weakly bound molecule's free gliding are left out, so the spread isn't the whole error. These are single steps on an ideal face, and not rates of growth."}, "known_errors": ["This method's transition states missed our check against measurements: r²SCAN+rVV10 put 18 of 19, mostly of small molecules on silicon and metals, lower against the gas than experiments do, and was off by 0.38 eV on average (76% of their mean size, or 3.7 decades in a rate at 250 °C), and rev-vdW-DF2 by 0.30 eV (59%). A second check judged r²SCAN+rVV10's mean errors by pass marks that we fixed beforehand. Its measurements are mostly of small molecules, and its desorptions mostly of weakly bound ones, near 200 K. The 55 free-energy barriers to desorption from metals were 22% off, mostly too high, which passes, but is no better than guessing one value for all (rev-vdW-DF2 was 30% off, mostly too low, and misses). Without Au and Ag r²SCAN+rVV10's error is 32%, which would miss. The 31 on bare oxides and graphite were 18% off, which passes (rev-vdW-DF2 was 29% off, and misses). The 20 prefactors of desorption were 1.5 decades off, mostly too high, which only just passes, but is no better than guessing one value for all. The 16 free-energy barriers to a first reaction on metals were 26% off, mostly too low, which misses (rev-vdW-DF2 was 26% off, mostly too low, and misses). The 14 free-energy barriers to a layer's decomposition on metals were 51% off, mostly too high, which misses, and is no better than guessing one value for all (rev-vdW-DF2 was 50% off, and misses). The worst was four times too high, in a perfect layer that left its fragments no free site, and 3 more layers gave no value. The 10 chances that a precursor reacts at a collision were 4.2 decades off, too high in 8, which misses, and is no better than guessing one value for all (rev-vdW-DF2 was 4.0 decades off, too high in 8, and misses). About half of those references are our estimates from the dose that saturates a face, whereas the calculation is for its best site. The 12 chances that H₂ or CH₄ reacts at a collision with a metal were 1.6 decades off, too high in 12, which passes (rev-vdW-DF2 was 1.0 decades off, too high in 10, and passes). The 43 full layers' densities were 27% off, which misses. On metals the outcome was right for 42 of 43 molecules that react on heating, and 18 of 27 that leave whole, which misses. Another 5 of its slowest cases hadn't ended. No rate was checked for a precursor of Mo, Ru or Hf, on a native oxide, or for any precursor on a layer.", "The layer is one packing in a small periodic cell, on an ideal slab, and a missing molecule repeats in every cell. A real layer has a range of gaps, and boundaries and dirt, and can spread aside to make room. A co-reactant can also change it, as by hydrolysing a silane's remaining ligands. So these numbers don't say whether a real film grows. No barrier in a layer has been checked against a measurement.", "Forty cases on layers were searched again, from another seed and with twice the effort. In r²SCAN+rVV10, 76 bound states moved by 0.06 eV on average (5% of the binding), and three were lower by 0.2 to 0.9 eV. 126 reactions' tops moved by 0.15 eV (13% of their mean distance from the gas's level): 12 were lower by 0.2 to 1.3 eV, and 14 higher by 0.2 to 1.0. So the fastest rate at 250 °C moved over a hundredfold on 17 of 75 faces. Both searches share their potentials and their rules for sites, and can miss the same path.", "Outside the rates, energies are electronic ones, extrapolated to no smearing, with no zero-point, thermal or entropy terms and no spin–orbit coupling. They hold for this slab and coverage, and the slab's size wasn't varied for this case.", "These are calculated steps on ideal slabs, and no forecast of whether or where a film grows, even where the methods agree. A rule that we built on such steps called 22 of 50 published cases of selective deposition rightly (44%), where always saying “no selectivity” gets 25.", "The SiO₂ slab isn't in its lowest form. The values here count from the slab as it was prepared, unless they say otherwise."], "doubts": ["This is one patch of 1.5 nm² of one glass, whose sites differ from each other and from other patches'. It has strained small rings, and hollows about 5 Å deep."], "on_the_full_layer": {"the_layer_alone": {"room_above_the_roomiest_site_Å": 4.3, "gap_eV": {"r²SCAN+rVV10": 5.36, "HSE06-D3(BJ)": 6.58}, "band_edges_from_the_vacuum_eV": {"r²SCAN+rVV10": {"highest_filled": -7.72, "lowest_empty": -2.36}, "HSE06-D3(BJ)": {"highest_filled": -8.65, "lowest_empty": -2.06}}, "dipole_e_Å": -0.87}, "binding": {"value": {"quantity": "adsorption energy of the whole precursor, which is negative where it binds", "eV": {"r²SCAN+rVV10": -0.54, "HSE06-D3(BJ)": -0.59, "optB88-vdW": -0.69, "rev-vdW-DF2": -0.47, "ωB97M-V": -0.57}, "agreement": "The slab's 5 methods with dispersion agree on the sign, and span 0.22 eV, or 41% of r²SCAN+rVV10's value."}, "held_by": "no bond or hydrogen bond, going by distances", "shortest_distances_Å": {"its H to the face's Si": 3.02}, "height_of_its_Ru_above_the_undisturbed_layer's_highest_heavy_atom_Å": 1.3, "bader_charge_of_the_bound_molecule_e": 0.02}, "reactions": [{"sort": "loss of its CO to the gas", "equation": "Ru(tmm)(CO)₃ → Ru(tmm)(CO)₂* + CO"}, {"sort": "an attack at a lone pair of the inhibitor's O", "equation": "[CHO₂]* + Ru(tmm)(CO)₃ → [CHO₂]Ru(tmm)(CO)₂* + CO"}], "not_searched": ["The layer leaves no site for addition of the face's O–H to its tmm ligand and its Ru."], "rates": {"celsius": [150, 250, 350], "gas_pressure_Pa": 10, "log10_collisions_with_a_site_per_second": [4.2, 4.2, 4.1], "the_whole_molecule": {"vibrations": "estimated", "entropy_of_adsorption_J_per_mol_K_at_250_C_and_1_bar": -184, "desorption": {"log10_rate_constant_per_second": {"r²SCAN+rVV10": [12.5, "at once", "at once"], "rev-vdW-DF2": ["at once", "at once", "at once"], "optB88-vdW": [10.6, 12.0, 12.9], "HSE06-D3(BJ)": [11.9, 13.0, "at once"], "ωB97M-V": [12.1, "at once", "at once"]}}, "log10_share_of_sites_taken_if_it_did_not_react": {"r²SCAN+rVV10": [-8.2, -9.3, -10.0], "rev-vdW-DF2": [-9.1, -10.0, -10.5], "optB88-vdW": [-6.4, -7.8, -8.7], "HSE06-D3(BJ)": [-7.7, -8.8, -9.6], "ωB97M-V": [-7.9, -9.0, -9.7], "spread": [2.7, 2.2, 1.8]}}, "reactions": [{"equation": "Ru(tmm)(CO)₃ → Ru(tmm)(CO)₂* + CO"}, {"equation": "[CHO₂]* + Ru(tmm)(CO)₃ → [CHO₂]Ru(tmm)(CO)₂* + CO, where the inhibitor's group is in square brackets", "vibrations": "estimated", "over_its_transition_state_from_the_bound_molecule": {"log10_prefactor_per_second_at_250_C": 13.5, "log10_rate_constant_per_second": {"r²SCAN+rVV10": [-9.5, -5.1, -2.1], "rev-vdW-DF2": [-9.3, -5.0, -2.0], "optB88-vdW": [-9.0, -4.7, -1.7], "HSE06-D3(BJ)": [-10.4, -5.8, -2.7], "ωB97M-V": [-7.8, -3.7, -1.0], "spread": [2.6, 2.1, 1.7]}}, "log10_rate_per_site_per_second_if_it_were_the_only_reaction": {"r²SCAN+rVV10": [-17.7, -14.3, -12.0], "rev-vdW-DF2": [-18.4, -14.9, -12.5], "optB88-vdW": [-15.4, -12.5, -10.5], "HSE06-D3(BJ)": [-18.0, -14.6, -12.3], "ωB97M-V": [-15.7, -12.7, -10.7], "spread": [3.0, 2.4, 2.0]}}]}}, "on_the_layer_with_one_molecule_missing": {"the_layer_alone": {"room_above_the_roomiest_site_Å": 4.6, "gap_eV": {"r²SCAN+rVV10": 5.41, "HSE06-D3(BJ)": 6.72}, "band_edges_from_the_vacuum_eV": {"r²SCAN+rVV10": {"highest_filled": -7.66, "lowest_empty": -2.25}, "HSE06-D3(BJ)": {"highest_filled": -8.59, "lowest_empty": -1.87}}, "dipole_e_Å": -0.7}, "binding": {"value": {"quantity": "adsorption energy of the whole precursor, which is negative where it binds", "eV": {"r²SCAN+rVV10": -0.6, "HSE06-D3(BJ)": -0.59, "optB88-vdW": -0.74, "rev-vdW-DF2": -0.46, "ωB97M-V": -0.63}, "agreement": "The slab's 5 methods with dispersion agree on the sign, and span 0.28 eV, or 47% of r²SCAN+rVV10's value."}, "held_by": "no bond or hydrogen bond, going by distances", "shortest_distances_Å": {"its H to an inhibitor's O": 2.6}, "height_of_its_Ru_above_the_undisturbed_layer's_highest_heavy_atom_Å": 1.2, "bader_charge_of_the_bound_molecule_e": 0.0}, "reactions": [{"sort": "addition of the face's O–H to its tmm ligand and its Ru", "equation": "O–H* + Ru(tmm)(CO)₃ → O–Ru(CO)₃(tmm·H)*"}, {"sort": "loss of its CO to the gas", "equation": "Ru(tmm)(CO)₃ → Ru(tmm)(CO)₂* + CO", "outcome": "DFT converged a saddle, which in the learned potential leads from the whole precursor to the products. On the way in between the inhibitors, the potential found no hump that lay above both its own top of the reaction and a level 1.1 eV under the gas.", "values": [{"quantity": "energy of the saddle, from the layer and the gas apart", "eV": {"r²SCAN+rVV10": 1.33, "HSE06-D3(BJ)": 1.29, "optB88-vdW": 1.1, "rev-vdW-DF2": 1.43, "ωB97M-V": 1.09}, "agreement": "The slab's 5 methods with dispersion agree on the sign, and span 0.34 eV, or 26% of r²SCAN+rVV10's value."}, {"quantity": "barrier, from the bound precursor to the saddle", "eV": {"r²SCAN+rVV10": 1.92, "HSE06-D3(BJ)": 1.88, "optB88-vdW": 1.84, "rev-vdW-DF2": 1.89, "ωB97M-V": 1.73}, "agreement": "The slab's 5 methods with dispersion span 0.19 eV, or 10% of r²SCAN+rVV10's value."}, {"quantity": "that top less the same reaction's on the clean face, each from its own reactants apart, in its own cell and at its own best site, which needn't be the same one", "eV": {"r²SCAN+rVV10": 0.29, "HSE06-D3(BJ)": 0.35, "optB88-vdW": 0.4, "rev-vdW-DF2": 0.34, "ωB97M-V": 0.25}, "agreement": "The slab's 5 methods with dispersion agree on the sign, and span 0.15 eV, or 52% of r²SCAN+rVV10's value."}, {"quantity": "reaction energy with all the products on the surface, from the layer and the gas apart", "eV": {"r²SCAN+rVV10": 1.15, "HSE06-D3(BJ)": 1.08, "optB88-vdW": 0.93, "rev-vdW-DF2": 1.28, "ωB97M-V": 0.77}, "agreement": "The slab's 5 methods with dispersion agree on the sign, and span 0.51 eV, or 44% of r²SCAN+rVV10's value."}, {"quantity": "reaction energy with its last product in the gas, from the layer and the gas apart", "eV": {"r²SCAN+rVV10": 1.33, "HSE06-D3(BJ)": 1.28, "optB88-vdW": 1.17, "rev-vdW-DF2": 1.44, "ωB97M-V": 0.96}, "agreement": "The slab's 5 methods with dispersion agree on the sign, and span 0.48 eV, or 36% of r²SCAN+rVV10's value."}], "states": [{"state": "the reaction's top", "energy_eV": 1.33, "lengths_Å": {"Ru112–O80": 2.75, "Ru112–C125": 2.95}, "height_of_its_Ru_above_the_undisturbed_layer's_highest_heavy_atom_Å": 1.0, "bonded_neighbours_Å": {"O80": "Si75 1.63, Si79 1.63", "Ru112": "C127 1.88, C123 1.89, C114 2.06, C115 2.13, C116 2.25, C113 2.28", "C125": "O126 1.13"}, "bader_charges_e": {"O80": -1.67, "Ru112": 0.85, "C125": 1.15}, "gap_eV": {"r²SCAN+rVV10": 3.0, "HSE06-D3(BJ)": 3.92}, "dipole_e_Å": -0.96}, {"state": "the products on the surface", "energy_eV": 1.15, "lengths_Å": {"Ru112–O80": 2.41, "Ru112–C125": 4.96}, "height_of_its_Ru_above_the_undisturbed_layer's_highest_heavy_atom_Å": 0.6, "bonded_neighbours_Å": {"O80": "Si75 1.64, Si79 1.65", "Ru112": "C127 1.88, C123 1.89, C114 2.06, C115 2.14, C116 2.24, C113 2.26", "C125": "O126 1.12"}, "bader_charges_e": {"O80": -1.66, "Ru112": 0.86, "C125": 1.2}, "gap_eV": {"r²SCAN+rVV10": 3.52, "HSE06-D3(BJ)": 4.48}, "dipole_e_Å": -1.02}, {"state": "the surface without what leaves", "energy_eV": 1.33, "lengths_Å": {"Ru112–O80": 2.4}, "height_of_its_Ru_above_the_undisturbed_layer's_highest_heavy_atom_Å": 0.6, "bonded_neighbours_Å": {"O80": "Si75 1.64, Si79 1.65", "Ru112": "C127 1.88, C123 1.89, C114 2.06, C115 2.14, C116 2.24, C113 2.25"}, "bader_charges_e": {"O80": -1.66, "Ru112": 0.86}, "gap_eV": {"r²SCAN+rVV10": 3.52, "HSE06-D3(BJ)": 4.47}, "dipole_e_Å": -1.04}]}, {"sort": "an attack at a lone pair of the inhibitor's O", "equation": "[CHO₂]* + Ru(tmm)(CO)₃ → [CHO₂]Ru(tmm)(CO)₂* + CO", "outcome": "DFT converged a saddle. On the way in between the inhibitors, the potential found no hump that lay above both its own top of the reaction and a level 1.1 eV under the gas.", "doubts": ["Some of these results are doubtful; see the notes after them."], "values": [{"quantity": "energy of the saddle, from the layer and the gas apart", "eV": {"r²SCAN+rVV10": 1.17, "HSE06-D3(BJ)": 1.19, "optB88-vdW": 0.9, "rev-vdW-DF2": 1.27, "ωB97M-V": 1.02}, "agreement": "The slab's 5 methods with dispersion agree on the sign, and span 0.37 eV, or 32% of r²SCAN+rVV10's value."}, {"quantity": "barrier, from the bound precursor to the saddle", "eV": {"r²SCAN+rVV10": 1.76, "HSE06-D3(BJ)": 1.78, "optB88-vdW": 1.64, "rev-vdW-DF2": 1.73, "ωB97M-V": 1.65}, "agreement": "The slab's 5 methods with dispersion span 0.14 eV, or 8% of r²SCAN+rVV10's value."}, {"quantity": "reaction energy with all the products on the surface, from the layer and the gas apart", "eV": {"r²SCAN+rVV10": 0.69, "HSE06-D3(BJ)": 0.65, "optB88-vdW": 0.43, "rev-vdW-DF2": 0.81, "ωB97M-V": 0.42}, "agreement": "The slab's 5 methods with dispersion agree on the sign, and span 0.39 eV, or 57% of r²SCAN+rVV10's value."}, {"quantity": "reaction energy with its last product in the gas, from the layer and the gas apart", "eV": {"r²SCAN+rVV10": 0.84, "HSE06-D3(BJ)": 0.82, "optB88-vdW": 0.62, "rev-vdW-DF2": 0.95, "ωB97M-V": 0.56}, "agreement": "The slab's 5 methods with dispersion agree on the sign, and span 0.39 eV, or 46% of r²SCAN+rVV10's value."}], "states": [{"state": "the reaction's top", "energy_eV": 1.17, "lengths_Å": {"Ru112–O94": 2.66, "Ru112–C123": 2.68}, "height_of_its_Ru_above_the_undisturbed_layer's_highest_heavy_atom_Å": 0.2, "bonded_neighbours_Å": {"O94": "C93 1.20", "Ru112": "C127 1.88, C125 1.88, C114 2.07, C116 2.12, C113 2.26, C115 2.31", "C123": "O124 1.13"}, "bader_charges_e": {"O94": -1.2, "Ru112": 0.89, "C123": 1.13}, "gap_eV": {"r²SCAN+rVV10": 2.89, "HSE06-D3(BJ)": 3.8}, "dipole_e_Å": -0.79}, {"state": "the products on the surface", "energy_eV": 0.69, "lengths_Å": {"Ru112–O94": 2.22, "Ru112–C123": 5.98}, "height_of_its_Ru_above_the_undisturbed_layer's_highest_heavy_atom_Å": -0.1, "bonded_neighbours_Å": {"O94": "C93 1.21, Ru112 2.22", "Ru112": "C127 1.87, C125 1.89, C114 2.07, C116 2.15, C115 2.25, C113 2.26, O94 2.22", "C123": "O124 1.13"}, "bader_charges_e": {"O94": -1.2, "Ru112": 0.93, "C123": 1.21}, "gap_eV": {"r²SCAN+rVV10": 3.22, "HSE06-D3(BJ)": 4.21}, "dipole_e_Å": -0.72}, {"state": "the surface without what leaves", "energy_eV": 0.84, "lengths_Å": {"Ru112–O94": 2.21}, "height_of_its_Ru_above_the_undisturbed_layer's_highest_heavy_atom_Å": -0.2, "bonded_neighbours_Å": {"O94": "C93 1.21, Ru112 2.21", "Ru112": "C127 1.87, C125 1.89, C114 2.06, C116 2.15, C115 2.25, C113 2.26, O94 2.21"}, "bader_charges_e": {"O94": -1.2, "Ru112": 0.92}, "gap_eV": {"r²SCAN+rVV10": 3.18, "HSE06-D3(BJ)": 4.2}, "dipole_e_Å": -0.77}], "positions_Å": {"the reaction's top": "C93 11.53 4.09 15.77; O94 12.26 3.36 16.39; Ru112 14.62 4.12 17.36; C113 15.04 2.10 18.27; C114 15.72 3.21 18.86; C115 14.96 4.11 19.65; C116 16.64 3.86 17.96; H117 15.58 1.43 17.62; H118 14.20 1.67 18.82; H119 15.43 5.01 20.01; H120 14.13 3.73 20.22; H121 17.14 4.77 18.30; H122 17.21 3.27 17.26; C123 12.52 5.14 18.68; O124 12.37 6.12 19.25; C125 15.04 3.53 15.62; O126 15.52 3.11 14.66; C127 14.78 5.95 16.97; O128 15.00 7.06 16.76"}, "notes_on_the_results": {"doubts": ["Its saddle wasn't followed down to the reactants and the products."]}}], "rates": {"celsius": [150, 250, 350], "gas_pressure_Pa": 10, "log10_collisions_with_a_site_per_second": [4.2, 4.2, 4.1], "the_whole_molecule": {"vibrations": "estimated", "entropy_of_adsorption_J_per_mol_K_at_250_C_and_1_bar": -184, "desorption": {"log10_prefactor_per_second_at_250_C": 17.6, "arrhenius_activation_energy_eV_at_250_C": {"r²SCAN+rVV10": 0.48, "optB88-vdW": 0.62, "HSE06-D3(BJ)": 0.48, "ωB97M-V": 0.52}, "log10_rate_constant_per_second": {"r²SCAN+rVV10": [11.8, 12.9, "at once"], "rev-vdW-DF2": ["at once", "at once", "at once"], "optB88-vdW": [10.1, 11.5, 12.5], "HSE06-D3(BJ)": [11.9, 13.0, "at once"], "ωB97M-V": [11.3, 12.5, "at once"]}}, "log10_share_of_sites_taken_if_it_did_not_react": {"r²SCAN+rVV10": [-7.6, -8.7, -9.5], "rev-vdW-DF2": [-9.2, -10.0, -10.6], "optB88-vdW": [-5.9, -7.4, -8.4], "HSE06-D3(BJ)": [-7.6, -8.8, -9.6], "ωB97M-V": [-7.1, -8.4, -9.2], "spread": [3.3, 2.6, 2.2]}}, "reactions": [{"equation": "O–H* + Ru(tmm)(CO)₃ → O–Ru(CO)₃(tmm·H)*"}, {"equation": "Ru(tmm)(CO)₃ → Ru(tmm)(CO)₂* + CO", "vibrations": "estimated", "over_its_transition_state_from_the_bound_molecule": {"log10_prefactor_per_second_at_250_C": 13.5, "log10_rate_constant_per_second": {"r²SCAN+rVV10": [-9.1, -4.8, -1.8], "rev-vdW-DF2": [-8.7, -4.4, -1.6], "optB88-vdW": [-8.1, -4.0, -1.2], "HSE06-D3(BJ)": [-8.6, -4.4, -1.5], "ωB97M-V": [-6.7, -2.9, -0.2], "spread": [2.4, 1.9, 1.6]}}, "log10_rate_per_site_per_second_if_it_were_the_only_reaction": {"r²SCAN+rVV10": [-16.6, -13.5, -11.3], "rev-vdW-DF2": [-17.8, -14.5, -12.1], "optB88-vdW": [-13.9, -11.3, -9.5], "HSE06-D3(BJ)": [-16.2, -13.2, -11.0], "ωB97M-V": [-13.8, -11.2, -9.4], "spread": [4.0, 3.3, 2.7]}}, {"equation": "[CHO₂]* + Ru(tmm)(CO)₃ → [CHO₂]Ru(tmm)(CO)₂* + CO, where the inhibitor's group is in square brackets", "vibrations": "estimated", "over_its_transition_state_from_the_bound_molecule": {"log10_prefactor_per_second_at_250_C": 13.3, "arrhenius_activation_energy_eV_at_250_C": {"r²SCAN+rVV10": 1.74, "rev-vdW-DF2": 1.71, "optB88-vdW": 1.61, "HSE06-D3(BJ)": 1.75, "ωB97M-V": 1.63}, "log10_rate_constant_per_second": {"r²SCAN+rVV10": [-7.4, -3.4, -0.7], "rev-vdW-DF2": [-7.0, -3.2, -0.5], "optB88-vdW": [-5.9, -2.2, 0.3], "HSE06-D3(BJ)": [-7.6, -3.6, -0.9], "ωB97M-V": [-6.1, -2.4, 0.1], "spread": [1.7, 1.4, 1.2]}}, "log10_reverse_rate_constant_per_second": {"r²SCAN+rVV10": [6.5, 7.6, 8.3], "rev-vdW-DF2": [6.7, 7.7, 8.4], "optB88-vdW": [6.6, 7.6, 8.3], "HSE06-D3(BJ)": [5.8, 7.0, 7.8], "ωB97M-V": [5.0, 6.4, 7.3], "spread": [1.7, 1.3, 1.1]}, "desorption_of_its_by_product": "at once", "log10_chance_that_a_colliding_molecule_reacts_before_it_leaves": {"r²SCAN+rVV10": [-19.2, -16.3, -14.4], "rev-vdW-DF2": [-20.4, -17.4, -15.2], "optB88-vdW": [-16.0, -13.8, -12.2], "HSE06-D3(BJ)": [-19.4, -16.5, -14.5], "ωB97M-V": [-17.4, -14.9, -13.2], "spread": [4.4, 3.6, 3.0]}, "log10_rate_per_site_per_second_if_it_were_the_only_reaction": {"r²SCAN+rVV10": [-14.9, -12.2, -10.2], "rev-vdW-DF2": [-16.2, -13.2, -11.1], "optB88-vdW": [-11.8, -9.6, -8.1], "HSE06-D3(BJ)": [-15.2, -12.4, -10.4], "ωB97M-V": [-13.2, -10.8, -9.1], "spread": [4.4, 3.6, 3.0]}}]}}, "run_times": ["annealing of the layer with the learned potential PET-MAD and D3(BJ), 2 runs (111 to 113 atoms): 587 to 682 s each on 16 vCPUs (AMD EPYC, Intel Xeon).", "search for the precursor's poses on the layer with the learned potential PET-MAD and D3(BJ), 2 runs (128 to 130 atoms): 600 to 802 s each on 16 vCPUs (AMD EPYC).", "search for the precursor's reaction in the layer with the learned potential PET-MAD and D3(BJ), 5 runs (128 to 130 atoms): 1,777 to 2,934 s each on 16 vCPUs (AMD EPYC, Intel Xeon).", "r²SCAN+rVV10 relaxation of a molecule in the DFT code, with the learned potential PET-MAD choosing the steps, 2 runs (2 to 17 atoms): 14 to 42 s each on 8 vCPUs (AMD EPYC).", "r²SCAN+rVV10 single point of a molecule in the DFT code, with a search for lower electronic states, 2 runs (2 to 17 atoms): 18 to 45 s each on 8 vCPUs (AMD EPYC).", "r²SCAN+rVV10 relaxation, with the learned potential PET-MAD choosing the steps, 27 runs (111 to 130 atoms): 33 to 325 s each on 16 vCPUs (AMD EPYC, Intel Xeon).", "anneals by molecular dynamics, and relaxations with a learned potential, and not DFT, 8 runs (128 to 130 atoms): 44 to 196 s each on one shared H100.", "r²SCAN+rVV10 single point, with a search for lower electronic states, 19 runs (111 to 130 atoms): 52 to 370 s each on 16 vCPUs (AMD EPYC, Intel Xeon).", "r²SCAN+rVV10 search for a saddle in the DFT code, with the learned potential PET-MAD choosing the steps, 9 runs (128 to 130 atoms): 80 to 631 s each on 16 vCPUs (AMD EPYC, Intel Xeon).", "rev-vdW-DF2 single point, with a search for lower electronic states, 3 runs (111 to 113 atoms): 46 to 65 s each on 16 vCPUs (Intel Xeon).", "optB88-vdW single point, with a search for lower electronic states, 3 runs (111 to 113 atoms): 35 to 215 s each on 16 vCPUs (AMD EPYC, Intel Xeon).", "HSE06-D3(BJ) single point, with a search for lower electronic states, 3 runs (111 to 113 atoms): 165 to 361 s each on 16 vCPUs (AMD EPYC, Intel Xeon).", "ωB97M-V single point, with a search for lower electronic states, 3 runs (111 to 113 atoms): 749 to 1,139 s each on 16 vCPUs (Intel Xeon).", "rev-vdW-DF2 single point of a molecule in the DFT code, with a search for lower electronic states, 2 runs (2 to 17 atoms): 12 to 36 s each on 8 vCPUs (AMD EPYC).", "optB88-vdW single point of a molecule in the DFT code, with a search for lower electronic states, 2 runs (2 to 17 atoms): 10 to 38 s each on 8 vCPUs (AMD EPYC).", "HSE06-D3(BJ) single point of a molecule in the DFT code, with a search for lower electronic states (17 atoms): 16 s on one H200.", "ωB97M-V single point of a molecule in the DFT code, with a search for lower electronic states (17 atoms): 24 s on one H200.", "HSE06-D3(BJ) single point of a molecule in the DFT code, with a search for lower electronic states (2 atoms): 11 s on 8 vCPUs (AMD EPYC).", "ωB97M-V single point of a molecule in the DFT code, with a search for lower electronic states (2 atoms): 28 s on 8 vCPUs (AMD EPYC).", "rev-vdW-DF2 single points on 7 structures in the DFT code, with a search for lower electronic states (130 atoms): 1,061 s on 16 vCPUs (Intel Xeon).", "optB88-vdW single points on 7 structures in the DFT code, with a search for lower electronic states (130 atoms): 270 s on 16 vCPUs (AMD EPYC).", "HSE06-D3(BJ) single points on 7 structures in the DFT code, with a search for lower electronic states (130 atoms): 2,466 s on 16 vCPUs (Intel Xeon).", "ωB97M-V single points on 7 structures in the DFT code, with a search for lower electronic states (130 atoms): 5,341 s on 16 vCPUs (AMD EPYC).", "rev-vdW-DF2 single points on 9 structures in the DFT code, with a search for lower electronic states (128 atoms): 1,318 s on 16 vCPUs (Intel Xeon).", "optB88-vdW single points on 9 structures in the DFT code, with a search for lower electronic states (128 atoms): 553 s on 16 vCPUs (Intel Xeon).", "HSE06-D3(BJ) single points on 9 structures in the DFT code, with a search for lower electronic states (128 atoms): 5,999 s on 16 vCPUs (Intel Xeon).", "ωB97M-V single points on 9 structures in the DFT code, with a search for lower electronic states (128 atoms): 21,893 s on 16 vCPUs (Intel Xeon)."]}